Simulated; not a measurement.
{"step": "Mo(N(CH3)2)* → Mo(CH3NCH2)* + H*", "face": "Mo(110)", "about": "Part of a network of reactions for the thermal atomic layer deposition of Mo on itself. The slab was cut from the crystal at rev-vdW-DF2's lattice (a = 3.149 Å), and is 6.7 Å thick, with its lowest 50% of atoms held. In rev-vdW-DF2's tests of this slab with Cl, CO and an adatom, a finer k-mesh than the energies' moved an energy of adsorption by up to 0.03 eV (1.5%), a wider cell (where the site was the same) by 0.02 eV (0.8%), and more held layers by 0.02 eV (0.9%), where the percentages are of those energies' mean size. ", "method": "Plane-wave PAW DFT in our DFT code. rev-vdW-DF2 made the structures and vibrations, from starts that learned potentials proposed, and r²SCAN+rVV10, optB88-vdW and RPBE are single points on those structures. optB88-vdW is close kin to rev-vdW-DF2, so their agreement shows little, and RPBE has no dispersion, so it binds large fragments too weakly. A star marks what is adsorbed. Each fragment is alone in its cell on a clean face, where a film that grows is crowded and rough. Energies are electronic, with no zero-point energy unless they say so. The slab is Mo64, with its lowest 32 atoms held, in a cell of 1.12 nm² by 25 Å, with a dipole correction. Its k-mesh is 2×2 shifted for structures and 3×3 for energies, which are extrapolated from a Gaussian smearing of 0.2 eV. Each energy had a search for lower electronic states. rev-vdW-DF2's also tested for a magnet, and the other methods have spin only where it found one. Wavenumbers are with the slab held still, so by the reduced mass the stretch of a bond to one of its atoms is too low, by up to about half where that atom is much the lighter. Reactants and products are each at their lowest found, and apart, from runs that aren't among those timed here. Atoms count as bonded within 1.22 times the sum of their covalent radii plus 0.1 Å, and hollows of different stacking aren't told apart.", "search": "The learned potential PET-MAD began 18 scans and 40 guesses with the bonds half made, and refined the lowest, which it also tried at 24 other places. Another learned potential climbed from 32 copies of the lowest tops. DFT tried 3 of the lowest paths, and a lower one may exist. Moves between sites and conformers are taken to be faster than the step. One calculator jumped between all these structures, which is the likely cause of any warning on its trajectory's energy.", "known_errors": ["Against 15 barriers of small molecules on Ru, Rh, Ir and NiAl, derived from measurements (three are those of functionals that match molecular beams, one of them RPBE), the mean absolute error was 0.41 eV (46% of the mean size) in rev-vdW-DF2, 0.50 (55%) in r²SCAN+rVV10, 0.35 (39%) in optB88-vdW and 0.16 (18%) in RPBE. On average rev-vdW-DF2 put the 7 from the gas 0.56 eV (77%) too low, the 5 splittings on the surface 0.29 eV (31%) too low and the 3 recombinations 0.28 eV (22%) too high. In rev-vdW-DF2, 29 differences between them of over 0.2 eV (0.87 on average) were 58% off, and 86% had the right sign. So rev-vdW-DF2 missed our pass mark (0.2 eV and 25%, with differences under 50% off and 85% right in sign). RPBE met it. Trends between faces are barely tested. No measured case had a halogen, a precursor or a large ligand, or was on Mo or a silicide.", "In all 26 whole reactions that were checked against tabulated enthalpies (of metal halides, carbonyls and RuO₄), all four methods put the way from the gaseous precursor to the film too far uphill, by a mean 1.6 to 1.9 eV a molecule (47% to 57% of the mean size). Their spread doesn't show this error, and how it's shared among the steps is unknown.", "A random 162 steps were searched again on PET-MAD alone, about three times as hard and from another seed. In rev-vdW-DF2 its top was over 0.1 eV lower (about 14% of a typical barrier) in 24, and that much higher in 11. Only 10 of the lower ones were converged saddles that lead to the products, and those were at most 0.5 eV lower.", "As a test of the program alone, VASP made r²SCAN+rVV10 single points on the same structures for 1099 steps of smaller fragments without spin. Its barriers differed from our DFT code's by a mean 0.004 eV (0.6% of their mean size), and by at most 0.03."], "outcome": "The top is a saddle that was converged on DFT's forces, with a negative curvature along its mode. DFT relaxations from its two sides gave the structures before and after it. Those could stop at 0.05 eV/Å, so either may be a shelf and no true minimum.", "top_above_the_reactants_eV": {"rev-vdW-DF2": 0.7, "r²SCAN+rVV10": 0.7, "optB88-vdW": 0.8, "RPBE": 0.87, "range": "0.17 eV, 22% of their mean size (0.10 eV without RPBE)"}, "reaction_energy_eV": {"rev-vdW-DF2": -0.77, "r²SCAN+rVV10": -0.87, "optB88-vdW": -0.63, "RPBE": -0.54, "range": "0.33 eV, 47% of their mean size (0.24 eV without RPBE)", "signs": "agree"}, "rates": {"about": "By transition-state theory, at kT/h over the highest in free energy of the top and the two sides, with no tunnelling, diffusion or count of equivalent paths. Where two fragments meet, a constant is per site, and is to be multiplied by both coverages. The adsorbate's atoms vibrate harmonically on a rigid slab, with imaginary modes and those under 50 cm⁻¹ raised to that, which understates the entropy of what is loosely bound.", "°C": [200, 300, 400], "forward": {"rev-vdW-DF2_zero_point_change_to_the_top_eV": -0.17, "rev-vdW-DF2_prefactor_over_the_top_at_300_°C_per_s": "3.6e+12", "log10_rate_constant_per_s": {"rev-vdW-DF2": [6.9, 7.9, 8.7], "r²SCAN+rVV10": [6.9, 7.9, 8.7], "optB88-vdW": [5.8, 7.0, 7.9], "RPBE": [5.1, 6.4, 7.4], "range": [1.8, 1.5, 1.3], "range_without_RPBE": [1.1, 0.9, 0.8]}}, "backward": {"rev-vdW-DF2_zero_point_change_to_the_top_eV": 0.0, "rev-vdW-DF2_prefactor_over_the_top_at_300_°C_per_s": "2.3e+13", "log10_rate_constant_per_s": {"rev-vdW-DF2": [-2.4, 0.4, 2.4], "r²SCAN+rVV10": [-3.4, -0.4, 1.7], "optB88-vdW": [-2.0, 0.7, 2.6], "RPBE": [-1.8, 0.9, 2.8], "range": [1.6, 1.3, 1.1], "range_without_RPBE": [1.4, 1.1, 0.9]}}}, "in_rev-vdW-DF2": {"apart": {"Mo(N(CH3)2)*": "Mo to 4 Mo; N to 1 Mo", "Mo(CH3NCH2)*": "Mo to 4 Mo; C to 3 Mo; H to 1 Mo; N to 1 Mo", "H*": "H to 3 Mo"}, "along_the_path": {"before": {"eV_against_the_top_on_the_structures_mesh": -0.68, "parting_C7–H8_Å": 1.11, "bonded": "Mo to 4 Mo; N to 1 Mo"}, "top": {"eV_against_the_top_on_the_structures_mesh": 0.0, "parting_C7–H8_Å": 1.5, "bonded": "Mo to 4 Mo; N to 1 Mo; C to 1 Mo; H to 2 Mo"}, "after": {"eV_against_the_top_on_the_structures_mesh": -1.12, "parting_C7–H8_Å": 2.33, "bonded": "Mo to 4 Mo; N to 1 Mo; C to 3 Mo; H to 3 Mo"}}, "at_the_top": {"bonds_to_the_slab_Å": {"Mo1–Mo(s)": [2.38, 2.44, 2.63, 3.14], "N6–Mo(s)": [2.2], "C7–Mo(s)": [2.54], "H8–Mo(s)": [1.97, 2.0]}, "own_bonds_Å": {"Mo1–N6": 2.21, "C2–N6": 1.48, "N6–C7": 1.43}, "bader_charge_e": -0.56, "bader_charges_e": {"Mo1": 0.19, "C2": 0.29, "N6": -1.09, "C7": 0.16}, "work_function_eV": {"clean": 4.84, "with_it": 4.03}, "d_band_centre_of_the_bonded_atoms_when_clean_eV": -0.21, "largest_move_of_a_slab_atom_Å": 0.15, "wavenumbers_cm-1": "961i 78 94 127 152 201 217 234 239 295 388 456 613 858 974 1046 1078 1117 1167 1266 1337 1365 1391 1424 1431 2718 2869 2931 2956 3014", "structure_Å": "Mo1 0.00 0.00 1.84; C2 2.49 -1.45 3.20; H3 3.36 -2.09 2.96; H4 2.83 -0.40 3.14; H5 2.15 -1.66 4.23; N6 1.39 -1.66 2.24; C7 0.88 -3.00 2.28; H8 1.15 -4.16 1.37; H9 -0.24 -3.04 2.28; H10 1.26 -3.60 3.12; Mo(s) -2.07 1.55 0.06; Mo(s) -1.15 -1.02 0.03; Mo(s) 0.70 1.50 0.05; Mo(s) 1.67 -1.10 0.13; Mo(s) -0.22 -3.60 0.07; Mo(s) 2.56 -3.71 0.03"}}, "run_times": ["a search for a fragment's poses with the learned potential PET-MAD (74 atoms): 136 s on 16 vCPUs (AMD EPYC).", "a search for a step's saddles with the learned potential PET-MAD (74 atoms): 655 s on 16 vCPUs (AMD EPYC).", "rev-vdW-DF2 search for a saddle and its ends in our DFT code, with the learned potential PET-MAD choosing the steps (74 atoms): 741 s on 16 vCPUs (AMD EPYC).", "rev-vdW-DF2 relaxation of a slab in our DFT code (64 atoms): 29 s on 16 vCPUs (AMD EPYC).", "rev-vdW-DF2 single point on a slab in our DFT code, with a search for lower electronic states, 3 runs (64 to 74 atoms): 20 to 281 s each on 16 vCPUs (AMD EPYC).", "r²SCAN+rVV10 single point on a slab in our DFT code, with a search for lower electronic states, 2 runs (64 to 74 atoms): 127 to 166 s each on 16 vCPUs (AMD EPYC).", "optB88-vdW single point on a slab in our DFT code, with a search for lower electronic states, 2 runs (64 to 74 atoms): 41 to 59 s each on 16 vCPUs (AMD EPYC).", "RPBE single point on a slab in our DFT code, with a search for lower electronic states, 2 runs (64 to 74 atoms): 36 to 45 s each on 16 vCPUs (AMD EPYC).", "searches for saddles and their ends with a learned potential, and not DFT (74 atoms): 18 s on one shared H100.", "rev-vdW-DF2 force constants of an adsorbate by finite differences in our DFT code, 2 runs (74 atoms): 520 to 577 s each on 16 vCPUs (AMD EPYC)."]}